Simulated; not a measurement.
{"formula": "Zn2P2S6", "space_group": "C2/m", "property": "relaxed structure and ground state", "method": {"name": "AM05", "program": "VASP 6.6.1", "in_general": "The crystal is relaxed with density functional theory in VASP, a plane-wave PAW code, using AM05, a GGA functional, with spin. DFT starts from a learned potential's guess (PET-MAD or PET-OMat) where that lies near the starting structure, and from the starting structure too where the guess goes far. A few collinear magnetic orders are tried wherever a moment survives, and the relaxation keeps the starting symmetry unless such an order lowers it. All this is at 0 K, for perfectly ordered crystals, without zero-point energy, spin–orbit coupling, a Hubbard U or long-range dispersion forces. VASP gives the energies, forces and stresses, and our own optimiser moves the atoms and the cell, with the stress corrected for the finite cutoff."}, "notes": ["Its formula, as written here, counts as 2 formula units."], "caution": "Some of these results are doubtful; see the notes after them.", "values": {"volume_Å3_per_atom": 34.2, "density_g_per_cm3": 1.87, "band_gap_eV": 2.23, "least_direct_gap_eV": 2.46, "magnetic_order": "none"}, "structure": {"cell": {"a": 5.926, "b": 10.265, "c": 11.439, "beta": 100.57}, "sites": [["Zn", "4g", 0, 0.1667, 0], ["P", "4i", 0.4655, 0, 0.9027], ["S", "4i", 0.2174, 0, 0.1417], ["S", "8j", 0.2166, 0.3336, 0.1417]], "relaxed_in": "AM05", "starting_structure": "a calculated one from the Materials Project", "before_relaxation": {"space_group": "C2/m", "cell": {"a": 6.011, "b": 10.41, "c": 7.493, "beta": 105.37}, "sites": [["Zn", "4g", 0, 0.167, 0], ["P", "4i", 0.4493, 0, 0.847], ["S", "4i", 0.245, 0, 0.2236], ["S", "8j", 0.2384, 0.3355, 0.2238]]}}, "notes_on_the_results": {"notes": ["Relaxed Zn₂P₂S₆ (its formula unit is taken as ZnPS₃): space group C2/m, 10 atoms in the primitive cell, 34.20 Å³ per atom, 1.87 g/cm³", "Neighbours: Zn has 6 S at 2.54 Å [ZnS₆ octahedron, angles 85 to 95°]. P has 3 S at 2.03 Å and 1 P at 2.19 Å. S1 has 1 P at 2.03 Å and 2 Zn at 2.54 Å. S2 has 1 P at 2.03 Å and 2 Zn at 2.54 Å. The shortest Zn–Zn distance is 3.42 Å.", "The strongest bonds, judged by their lengths, form layers.", "DFT ends in this structure from a learned potential's guess, which lay near the starting structure.", "Elemental S couldn't be calculated in AM05, so there is no formation energy.", "Magnetism: no moments survive from a start with parallel spins.", "Band gap (AM05): 2.23 eV, indirect, from a point near k = (0.33, 1, 0) to Γ. The least direct gap is 2.46 eV, at a point near k = (0.33, 1, −0.06). Here k is in the reciprocal axes of the conventional cell."], "on_the_method": {"caveats": ["Its layers, chains or molecules are all but unbound in this functional, so its volume probably depends on where the relaxation stopped."]}}, "run_times": {"this_calculation": ["VASP, AM05 single point (10 atoms, 3×3×3 k-mesh, spin-polarised, light settings): 27 s on 16 vCPUs (Intel Xeon).", "The learned potential PET-OMat, finite-difference Hessian to precondition DFT's relaxation, 4 runs (10 atoms): 8 to 10 s each on 4 vCPUs (AMD EPYC), summing to 35 s.", "VASP, AM05 relaxation, 4 runs (10 atoms): from 3.4 min (18 k-points, 9 steps) to 6.7 min (3×3×3 k-mesh, 16 steps) on 16 vCPUs (AMD EPYC), summing to 21 min.", "VASP, AM05 single point with band energies (10 atoms, 30 k-points, bands at 183 k-points): 4.7 min on 16 vCPUs (AMD EPYC).", "Together these used 7.1 vCPU-hours."]}}